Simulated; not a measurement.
{"formula": "TiH2I3", "space_group": "P6_3/mmc", "property": "electric field gradients and quadrupole couplings", "method": {"name": "r²SCAN+U+rVV10 (U = 1.4 eV on Ti)", "program": "dft", "known_error": "In our tests on 74 crystals, none a known magnet or with a U, 83 quadrupole couplings lay typically 10% from the measured ones, but small ones can be far off, and in four salts with nearly degenerate d orbitals Fe's Mössbauer splittings were mostly 1.6 to 3 times too large."}, "notes": ["The gradients are for atoms at rest. Vzz is the tensor's principal value of largest size. A coupling is the size of eQVzz/h, for the isotope's tabulated quadrupole moment Q (Stone, IAEA, INDC(NDS)-0833, 2021).", "Spin–orbit coupling is left out, which can move the gradients at and beside I. In our tests it moved some heavy elements' by next to nothing, and Bi's in Bi₂Se₃ by over half.", "The gradients are those of the magnetic state, whose order, uneven filling of the orbitals or slight distortion can give a site a gradient or an asymmetry that the structure's symmetry forbids. Where it makes a site's atoms differ, the largest is given. An NQR line leaves out the hyperfine field of that order, which would split it.", "Our tests had no ²H.", "The remaining notes are on the crystal's structure and ground state.", "In our tests on five chlorides and bromides, the gap in r²SCAN with a U was up to 1.5 eV too narrow.", "r²SCAN+U+rVV10 can choose the wrong magnetic order, or give one to a crystal that really has none.", "A U can give moments to a compound with one d electron that really has none, as it does the metal SrVO₃, and VO₂, whose ions really pair."], "caution": "The crystal's structure or ground state is in some doubt; see the notes after the results.", "values": {"sites": {"Ti": {"Vzz_1e21_V_per_m2": -8.24, "asymmetry": 0.01, "isotope": "49Ti", "quadrupole_coupling_size_MHz": 49.2, "highest_NQR_line_MHz": 10.5}, "H": {"Vzz_1e21_V_per_m2": 3.25, "asymmetry": 0.0, "isotope": "2H", "quadrupole_coupling_size_MHz": 0.225, "highest_NQR_line_MHz": 0.169}, "I": {"Vzz_1e21_V_per_m2": -26.0, "asymmetry": 0.45, "Vzz_axis": "at right angles to c", "isotope": "127I", "quadrupole_coupling_size_MHz": 433, "highest_NQR_line_MHz": 125}}}, "structure": {"cell": {"a": 8.06, "c": 6.636}, "sites": [["Ti", "2a", 0, 0, 0], ["H", "4f", "1/3", "2/3", 0.1938], ["I", "6h", 0.8372, 0.6744, 0.25]], "relaxed_in": "r²SCAN+U+rVV10 (U = 1.4 eV on Ti)", "starting_structure": "a calculated one from the Alexandria database"}, "ground_state": {"method": "r²SCAN+U+rVV10", "program": "dft", "energy_above_hull_meV_per_atom": 32, "magnetic_order": "antiferromagnetic", "kind_of_order_is_decided_in_this_method": false}, "notes_on_the_results": {"notes": ["By Löwdin's projections, I's p orbital along the axis of Vzz holds 1.88 electrons, and the two across it 1.72 each on average. These counts move charge from anions to cations, so they compare only between sites with like neighbours, and to about 0.03 electron. In our tests an imbalance of under 0.2 electron followed the gradient poorly.", "The remaining notes are on the crystal's structure and ground state.", "The magnetic order is undecided, since the states that were compared may fill their orbitals differently.", "The electrons with a U may settle in several states, and this is the lowest that a search found in this cell."]}, "run_times": {"this_property": ["r²SCAN+U+rVV10 single point with electric field gradients (24 atoms, 60 k-points, spin-polarised): 28 s on 16 vCPUs (AMD EPYC).", "r²SCAN+U+rVV10 single point (24 atoms, 60 k-points, spin-polarised): 26 s on 16 vCPUs (AMD EPYC).", "Together these used 14 vCPU-minutes."]}}